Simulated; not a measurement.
{"formula": "EuB6", "space_group": "Pm-3m", "property": "the elastic constants, and the bulk, shear and Young's moduli", "method": {"name": "small strains, starting from the crystal as relaxed in rev-vdW-DF2", "program": "VASP 6.6.1", "run_in": "rev-vdW-DF2", "as_run": ["VASP strained the relaxed crystal, in rev-vdW-DF2."], "in_general": "The cell is strained slightly along each independent direction, its atoms are relaxed, and the elastic constants are read from the stresses, in the ground state's own method and magnetic order. The moduli are Hill's means for a dense polycrystal at 0 K. They say how a perfect crystal gives at first, and nothing of when it yields or breaks. Our DFT code, VASP or ABINIT gives the forces and stresses, and our own scripts fit the constants to them. Outside our DFT code they also relax the atoms, and they correct VASP's stress for its cutoff."}, "notes": ["VASP strained the relaxed crystal, in rev-vdW-DF2."], "caution": "Some of these results are doubtful; see the notes after them.", "values": {"bulk_modulus_in_GPa": 158, "shear_modulus_in_GPa": 107, "Young's_modulus_in_GPa": 263}, "structure": {"cell": {"a": 4.14}, "sites": [["Eu", "1a", 0, 0, 0], ["B", "6f", 0.2004, 0.5, 0.5]], "relaxed_in": "rev-vdW-DF2", "starting_structure": "a measured one from the Crystallography Open Database"}, "notes_on_the_results": {"notes": ["Elastic constants in GPa (atoms relaxed under strains of about 2%): C₁₁ = 445, C₁₂ = 14.1, C₄₄ = 64.7.", "A polycrystal, by Hill's mean: bulk modulus 158 GPa, shear modulus 107 GPa, Young's modulus 263 GPa, Poisson's ratio 0.22. The crystal is so anisotropic that the mean is only a rough guide, since Reuss's and Voigt's bounds put the shear modulus between 89.9 and 125 GPa."]}, "run_times": {"this_calculation": ["The learned potential PET-OMat, finite-difference Hessian to precondition DFT's relaxation, 3 runs (7 atoms): 11 to 12 s each on 4 vCPUs (AMD EPYC), summing to 35 s.", "VASP, rev-vdW-DF2 relaxation in a fixed cell for the elastic constants, 3 runs (7 atoms, 16×16×16 k-mesh, spin-polarised): from 2.7 min (2 steps) to 16 min (3 steps) on 16 vCPUs (AMD EPYC), summing to 30 min.", "Together these used 8.1 vCPU-hours."]}}